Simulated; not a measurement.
{"formula": "Ni2CuAl2", "space_group": "C2/c", "property": "orbital make-up of the electronic states", "method": {"name": "r²SCAN, with Löwdin's projections of the states", "program": "our DFT code", "known_error": "In our tests on 61 crystals, our DFT code and VASP agreed within 0.05 eV on a centre and 1 point on a share nine times in ten, but another choice of orbitals often changes a share by 10 to 60% of itself, and typically moves a centre by 0.1 eV, or by 0.3 for an early metal's d and 0.7 for a metal's p."}, "notes": ["Our DFT code projects the states on free atoms' orbitals, made orthogonal by Löwdin's method, and our own script averages over energy, so counts and shares are approximate.", "A shell's centre is the mean energy of the middle 80% of its filled states, over all its element's atoms, and its marks are the means around their 10% and 90% points. Its count includes its share of the bonds, so a formally empty shell has one too.", "Energies are from the Fermi level, and states are counted down to −12 eV, or −17 for Al 3p. A shell may have gaps between its marks, so its centre is a mean and needn't be a level. Weight in a distant band can pull a mark far out, and the centre too.", "Densities of states are of both spins, and are converged to about 5%, except beside narrow peaks and in dips. Those at the Fermi level are averaged over about 0.1 eV, so beside a steep edge they take in its tail.", "The rest of the states lies in shells that aren't named, such as most elements' outer s, or in no orbital, as between the atoms. Most metals' empty p shells aren't projected on, so their neighbours' counts and shares take in part of that weight."], "values": {"filled_shells": {"Ni 3d": {"electrons_per_atom": 8.9, "centre_eV": -2.02, "lower_mark_eV": -3.8, "upper_mark_eV": -0.9}, "Cu 3d": {"electrons_per_atom": 9.7, "centre_eV": -3.71, "lower_mark_eV": -4.8, "upper_mark_eV": -2.0}, "Al 3p": {"electrons_per_atom": 2.5, "centre_eV": -4.33, "lower_mark_eV": -8.1, "upper_mark_eV": -1.0}}, "states_at_the_fermi_level_per_eV_per_atom": 0.35, "mean_states_per_eV_per_atom_in_ranges_from_the_fermi_level": {"−1.5 to 0 eV": 0.97, "−0.3 to 0 eV": 0.38, "0 to 0.3 eV": 0.34, "0 to 1.5 eV": 0.3}, "shares_at_the_fermi_level_percent": {"Ni 3d": 50, "Al 3p": 30, "Cu 3d": 5, "the rest": 15}, "states_at_the_fermi_level_per_eV_per_atom_of_its_element": {"Ni 3d": 0.44, "Cu 3d": 0.096, "Al 3p": 0.26}}, "structure": {"cell": {"a": 8.739, "b": 4.474, "c": 6.535, "beta": 111.87}, "sites": [["Ni", "8f", 0.1083, 0.1532, 0.4576], ["Cu", "4e", 0, 0.6839, 0.25], ["Al", "8f", 0.1815, 0.3435, 0.147]], "relaxed_in": "r²SCAN", "starting_structure": "a calculated one from the Alexandria database"}, "ground_state": {"method": "r²SCAN", "program": "our DFT code", "energy_above_hull_meV_per_atom": 108, "magnetic_order": "none"}, "notes_on_the_results": {"notes": ["Within 1.5 eV of the Fermi level the density of states, per eV and atom and averaged over about 0.1 eV, is highest (2.01) at −1.20 eV. Within 1.5 eV of the Fermi level it is lowest (0.23) at the upper end of that range."]}, "run_times": {"this_property": ["Our DFT code, r²SCAN single point with density of states (10 atoms, 486 k-points, 3,179-point k-mesh for the density of states): 46 s on 16 vCPUs (Intel Xeon)."]}}